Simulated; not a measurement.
{"formula": "Y3ZnC", "space_group": "Pm-3m", "property": "orbital make-up of the electronic states", "method": {"name": "r²SCAN, with Löwdin's projections of the states", "program": "our DFT code", "known_error": "In our tests on 61 crystals, our DFT code and VASP agreed within 0.05 eV on a centre and 1 point on a share nine times in ten, but another choice of orbitals often changes a share by 10 to 60% of itself, and typically moves a centre by 0.1 eV, or by 0.3 for an early metal's d and 0.7 for a metal's p."}, "notes": ["Our DFT code projects the states on free atoms' orbitals, made orthogonal by Löwdin's method, and our own script averages over energy, so counts and shares are approximate.", "A shell's centre is the mean energy of the middle 80% of its filled states, over all its element's atoms, and its marks are the means around their 10% and 90% points. Its count includes its share of the bonds, so a formally empty shell has one too.", "In our tests against measurement (in arXiv:1505.05245 and arXiv:2007.11150), r²SCAN put the d states of Zn and Cd 1.6 to 3.2 eV too high.", "Energies are from the Fermi level, and states are counted down to −17 eV. A shell may have gaps between its marks, so its centre is a mean and needn't be a level. Weight in a distant band can pull a mark far out, and the centre too.", "Densities of states are of both spins, and are converged to about 5%, except beside narrow peaks and in dips. Those at the Fermi level are averaged over about 0.1 eV, so beside a steep edge they take in its tail.", "The rest of the states lies in shells that aren't named, such as most elements' outer s, or in no orbital, as between the atoms. Most metals' empty p shells aren't projected on, so their neighbours' counts and shares take in part of that weight.", "The d shell of Y is wide enough to take in part of the neighbours' states, so its weight in the filled states and at the Fermi level can be too high.", "The remaining notes are on the crystal's structure and ground state.", "r²SCAN can give a metal moments that are too large, or that the real one lacks, and can choose the wrong order."], "structure": {"cell": {"a": 4.884}, "sites": [["Y", "3c", 0, 0.5, 0.5], ["Zn", "1a", 0, 0, 0], ["C", "1b", 0.5, 0.5, 0.5]], "relaxed_in": "r²SCAN", "starting_structure": "a calculated one from the Alexandria database"}, "values": {"filled_shells": {"Y 4d": {"electrons_per_atom": 2.0, "centre_eV": -1.6, "lower_mark_eV": null, "upper_mark_eV": -0.3}, "Zn 3d": {"electrons_per_atom": 10.0, "centre_eV": -6.58, "lower_mark_eV": -6.6, "upper_mark_eV": -6.5}, "C 2p": {"electrons_per_atom": 3.4, "centre_eV": -2.01, "lower_mark_eV": -3.2, "upper_mark_eV": -0.9}}, "states_at_the_fermi_level_per_eV_per_atom": 0.47, "mean_states_per_eV_per_atom_in_ranges_from_the_fermi_level": {"−1.5 to 0 eV": 0.82, "−0.3 to 0 eV": 0.47, "0 to 0.3 eV": 0.76, "0 to 1.5 eV": 0.48}, "shares_at_the_fermi_level_percent": {"Y 4d": 74, "C 2p": 2, "the rest": 24}, "states_at_the_fermi_level_per_eV_per_atom_of_its_element": {"Y 4d": 0.58, "Zn 3d": 0.006, "C 2p": 0.038}}, "ground_state": {"method": "r²SCAN", "program": "our DFT code", "energy_above_hull_meV_per_atom": 59, "magnetic_order": "ferromagnetic"}, "notes_on_the_results": {"notes": ["Part of Y 4d lies far down, among the s bands, which pull its lower mark down to −5.7 eV, so that isn't given as a value.", "Within 1.5 eV of the Fermi level the density of states, per eV and atom and averaged over about 0.1 eV, is highest (1.38) at −0.40 eV. It stays above half of that from −1.33 to −0.23 eV. Within 1.5 eV of the Fermi level it is lowest (0.28) at +0.40 eV."]}, "run_times": {"this_property": ["Our DFT code, r²SCAN single point with density of states (5 atoms, 7×7×7 k-mesh, 14×14×14 k-mesh for the density of states, spin-polarised): 15 s on 4 vCPUs (AMD EPYC)."]}}